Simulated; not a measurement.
{"formula": "La2InGa2", "space_group": "P4/mbm", "property": "electric field gradients and quadrupole couplings", "method": {"name": "r²SCAN", "program": "dft", "known_error": "In our tests on 74 crystals, 83 quadrupole couplings of various elements lay typically 10% from the measured ones, and within 25% four times in five, though small ones can be far off."}, "notes": ["The gradients are for atoms at rest. Vzz is the tensor's principal value of largest size. A coupling is the size of eQVzz/h, for the isotope's tabulated quadrupole moment Q (Stone, IAEA, INDC(NDS)-0833, 2021).", "Spin–orbit coupling is left out, which can move the gradients at and beside In. In our tests it moved some heavy elements' by next to nothing, and Bi's in Bi₂Se₃ by over half."], "caution": "Some of these results are doubtful; see the notes after them.", "structure": {"cell": {"a": 7.507, "c": 4.706}, "sites": [["La", "4g", 0.1747, 0.6747, 0], ["In", "2b", 0, 0, 0.5], ["Ga", "4h", 0.3778, 0.8778, 0.5]], "relaxed_in": "r²SCAN", "starting_structure": "a calculated one from the Alexandria database"}, "values": {"sites": {"La": {"Vzz_1e21_V_per_m2": 6.53, "asymmetry": 0.69, "isotope": "139La", "quadrupole_coupling_size_MHz": 32.6, "highest_NQR_line_MHz": 6.62}, "In": {"Vzz_1e21_V_per_m2": -6.17, "asymmetry": 0.0, "isotope": "115In", "quadrupole_coupling_size_MHz": 115, "highest_NQR_line_MHz": 19.2}, "Ga": {"Vzz_1e21_V_per_m2": -8.14, "asymmetry": 0.8, "Vzz_axis": "along c", "isotope": "69Ga", "quadrupole_coupling_size_MHz": 33.7, "highest_NQR_line_MHz": 18.5}}}, "ground_state": {"method": "r²SCAN", "program": "dft", "energy_above_hull_meV_per_atom": 42, "magnetic_order": "none"}, "notes_on_the_results": {"notes": ["By Löwdin's projections, Ga's p orbital along the axis of Vzz holds 0.88 electrons, and the two across it 0.69 each on average. These counts move charge from anions to cations, so they compare only between sites with like neighbours, and to about 0.03 electron. In our tests an imbalance of under 0.2 electron followed the gradient poorly.", "At La and In, a coarser mesh of k-points may change the gradient by up to a quarter, or by 0.04 × 10²¹ V/m² where it is small.", "Where the asymmetry is near 1, Vzz's sign and axis say little.", "The remaining notes are on the crystal's structure and ground state.", "Another structure of this formula, one from Alexandria in space group Cmmm, lies 18 meV per atom below the crystal."]}, "run_times": {"this_property": ["r²SCAN single point with electric field gradients (10 atoms, 1,536 k-points): 28 s on 16 vCPUs (Intel Xeon).", "r²SCAN single point with electric field gradients (10 atoms, 686 k-points): 24 s on 4 vCPUs (AMD EPYC).", "r²SCAN single point (10 atoms, 350 k-points): 21 s on 4 vCPUs (AMD EPYC).", "Together these used 10 vCPU-minutes."]}}